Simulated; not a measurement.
{"formula": "Ba2(BO3)I", "space_group": "P-3m1", "property": "electric field gradients and quadrupole couplings", "method": {"name": "r²SCAN", "program": "dft", "known_error": "In our tests on 74 crystals, 83 quadrupole couplings of various elements lay typically 10% from the measured ones, and within 25% four times in five, though small ones can be far off."}, "notes": ["The gradients are for atoms at rest. Vzz is the tensor's principal value of largest size. A coupling is the size of eQVzz/h, for the isotope's tabulated quadrupole moment Q (Stone, IAEA, INDC(NDS)-0833, 2021). A site's number counts its element's sites in the structure's order.", "Spin–orbit coupling is left out, which can move the gradients at and beside I. In our tests it moved some heavy elements' by next to nothing, and Bi's in Bi₂Se₃ by over half.", "The remaining notes are on the crystal's structure and ground state.", "The gap in r²SCAN is typically 20 to 30% too narrow, by our tests."], "caution": "Some of these results are doubtful; see the notes after them.", "structure": {"cell": {"a": 5.567, "c": 11.905}, "sites": [["Ba", "2d", "1/3", "2/3", 0.0684], ["Ba", "2d", "1/3", "2/3", 0.7242], ["B", "2c", 0, 0, 0.1223], ["O", "6i", 0.1441, 0.8559, 0.8781], ["I", "2d", "1/3", "2/3", 0.387]], "relaxed_in": "r²SCAN", "starting_structure": "a guess, made by putting other elements into another crystal's structure, and relaxing or resizing it with learned potentials"}, "values": {"sites": {"Ba1": {"Vzz_1e21_V_per_m2": 10.7, "asymmetry": 0.0, "isotope": "137Ba", "quadrupole_coupling_size_MHz": 61.0, "highest_NQR_line_MHz": 30.5}, "Ba2": {"Vzz_1e21_V_per_m2": -5.48, "asymmetry": 0.0, "isotope": "137Ba", "quadrupole_coupling_size_MHz": 31.3, "highest_NQR_line_MHz": 15.6}, "B": {"Vzz_1e21_V_per_m2": 2.67, "asymmetry": 0.0, "isotope": "11B", "quadrupole_coupling_size_MHz": 2.62, "highest_NQR_line_MHz": 1.31}, "O": {"Vzz_1e21_V_per_m2": -4.75, "asymmetry": 0.97, "isotope": "17O", "quadrupole_coupling_size_MHz": 2.94, "highest_NQR_line_MHz": 0.782}, "I": {"Vzz_1e21_V_per_m2": 3.61, "asymmetry": 0.0, "Vzz_axis": "along c (towards a neighbouring Ba)", "isotope": "127I", "quadrupole_coupling_size_MHz": 60.1, "highest_NQR_line_MHz": 18.0}}}, "ground_state": {"method": "r²SCAN", "program": "dft", "energy_above_hull_meV_per_atom": 0, "magnetic_order": "none"}, "notes_on_the_results": {"notes": ["By Löwdin's projections, I's p orbital along the axis of Vzz holds 1.78 electrons, and the two across it 1.80 each on average. These counts move charge from anions to cations, so they compare only between sites with like neighbours, and to about 0.03 electron. In our tests an imbalance of under 0.2 electron followed the gradient poorly.", "Where the asymmetry is near 1, Vzz's sign and axis say little."]}, "run_times": {"this_property": ["r²SCAN single point with electric field gradients (14 atoms, 196 k-points): 21 s on 4 vCPUs (Intel Xeon).", "r²SCAN single point (14 atoms, 196 k-points): 30 s on 4 vCPUs (Intel Xeon).", "Together these used 3.4 vCPU-minutes."]}}